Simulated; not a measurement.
{"formula": "Y5Mg4Pd", "space_group": "P4/mmm", "property": "surface energy and work function", "of": {"face": "(0 0 1)", "terminations": ["Y, with Mg at 2.01 Å, Y at 4.01 Å, Mg at 5.98 Å, Y at 8.03 Å and Pd at 9.67 Å beneath it as cut", "Mg, with Y at 2.00 Å, Mg at 3.97 Å, Y at 6.02 Å and Pd at 7.66 Å beneath it as cut"]}, "method": {"name": "r²SCAN on a slab", "program": "dft", "known_error": "In our r²SCAN tests on four faces of Fe and Ni, work functions were 0.25 to 1.0 eV too low, and Fe's mean surface energy matched measurement; other magnets' are untested."}, "notes": ["The slab was started in the crystal's magnetic order, and no other was tried at the face.", "The surface stress is rough: in our test on one face of a metal, it went from 0.8 to 1.9 N/m with the mesh and the thickness.", "The cut breaks 29.5 Y–Mg (3.29 Å) bonds per nm², for the two new faces together.", "The slab's two sides differ, so its energy and stress are their means, and any pair of numbers is in the order of the terminations.", "The slab is bare and stoichiometric. A learned potential (PET-OMat) chose its cut and starting positions, from which r²SCAN relaxed it, with its middle held. A reconstruction may have been missed, and no other thickness was tried."], "caution": "The crystal's structure or ground state is in some doubt; see the notes after the results.", "structure": {"cell": {"a": 3.684, "c": 19.345}, "sites": [["Y", "1a", 0, 0, 0], ["Y", "2g", 0, 0, 0.2075], ["Y", "2g", 0, 0, 0.4153], ["Mg", "2h", 0.5, 0.5, 0.1041], ["Mg", "2h", 0.5, 0.5, 0.3092], ["Pd", "1d", 0.5, 0.5, 0.5]], "relaxed_in": "r²SCAN", "starting_structure": "a calculated one from the Alexandria database", "slab": {"atoms": 10, "thickness_A": 19.3, "surface_cell": {"a": 3.68, "b": 3.68, "gamma": 90.0}}}, "values": {"mean_surface_energy_J_per_m2": 1.01, "work_function_eV": [2.98, 3.42], "mean_tensile_surface_stress_averaged_over_directions_N_per_m": 1.2, "outer_atoms_move_out_from_slab_middle_A": [{"Y": -0.18}, {"Mg": 0.08}]}, "ground_state": {"method": "r²SCAN", "program": "dft", "energy_above_hull_meV_per_atom": 23, "magnetic_order": "ferromagnetic", "kind_of_order_is_decided_in_this_method": false}, "notes_on_the_results": {"notes": ["Another cut of this face gives 0.95 J/m², as the mean of its two sides.", "The remaining notes are on the crystal's structure and ground state.", "The magnetic order is undecided, since the lowest states are too close to rank with confidence. DFT often gives a metal weak moments that the real one lacks, so this one's may not be real."]}, "run_times": {"this_property": ["The learned potential PET-OMat, first guess at the structure, which DFT may not use (10 atoms): 11 s on 4 vCPUs (Intel Xeon).", "The learned potential PET-OMat, screening and relaxations of candidate slabs, 3 runs (at most 96 atoms): from 24 s (1 face) to 2.6 min (15 faces) on 16 vCPUs, summing to 3.9 min.", "r²SCAN relaxation in a fixed cell, 4 runs (spin-polarised, cell with vacuum): from 22 s (10 atoms, 100 k-points, 4 steps) to 3.6 min (30 atoms, 20 k-points, 4 steps) on 16 vCPUs, summing to 6.8 min.", "r²SCAN single point, 7 runs (spin-polarised): from 22 s (10 atoms, 900 k-points) to 9.4 min (30 atoms, 45 k-points, cell with vacuum) on 16 vCPUs, summing to 16 min.", "Together these used 7.1 vCPU-hours.", "These runs were for 4 cuts of its faces together."]}}